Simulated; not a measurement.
{"series": "The resistivity of foreign atoms on the Al site of YAl", "what_changes": "the foreign element", "about": "These values are gathered from the members' own records, and the series may have further members that aren't given here. A pair of members is compared in the methods that have both. The methods disagree on it if two put it in opposite orders, each by more than any stated margin, and it's otherwise too close to tell if one is within that margin. Signs are counted likewise. A percentage is null where the mean size is within the margin. Agreement between methods doesn't show that they're right.", "quantities": [{"quantity": "the added resistivity in the dilute limit, in µΩ·cm per at.%, as a mean over directions", "methods_and_checks": ["The cold residual resistivity of a lone relaxed defect, by plane-wave PAW DFT, with no spin–orbit coupling. This method passed its lab check on elemental metals. The main method differed from the measured residual resistivities of 67 solutes and vacancies, in 12 elemental metals, by 30% on average, where our limit for passing is 35%. The 6 vacancies were off by a factor of 1.6 on average (5 too high), and the 12 solutes in cobalt by a factor of 1.6 on average (11 too low). The worst was a magnetic solute, too low by a factor of 4.9 in r²SCAN, but within a quarter in three other functionals. The main method differed from 6 less certain values, among them Ru's only two, by a factor of 2.3 on average. We found no measurement for Rh, Ir or a compound."], "members": [{"member": "C bound to a vacancy on the Al site"}, {"member": "N in a hole 2.6 Å from a vacancy on the Al site"}, {"member": "O bound to a vacancy on the Al site"}, {"member": "Cl bound to a vacancy on the Al site"}]}]}